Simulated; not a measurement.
{"series": "A molecule breaks one of a surface atom's bonds (the etchant: HF; the proton's relay: a group of the surface; the surface: amorphous Si₂N₂O with 1.7 NH₂, 3.4 OH and 3.4 NH per nm²; the site: 1; the bond: to *O (a back bond); the atom's bonds to the solid: 3)", "what_changes": "the atom's end groups", "about": "These values are gathered from the members' own records, and the series may have further members that aren't given here. A pair of members is compared in the methods that have both. The methods disagree on it if two put it in opposite orders, each by more than any stated margin, and it's otherwise too close to tell if one is within that margin. Signs are counted likewise. A percentage is null where the mean size is within the margin. Agreement between methods doesn't show that they're right.", "quantities": [{"quantity": "the adsorption energy, in eV", "methods_and_checks": ["Plane-wave PAW DFT on slabs in VASP 6.6.1, with no zero-point terms. A learned potential proposed the structures, r²SCAN+rVV10 converged them, and any other method is a single point on those. Where 17 saddles from the same search were set against experiments, mostly for small molecules on silicon and metals, r²SCAN+rVV10's energy from the gas was off by 0.38 eV on average (70% of their mean size), and too low in 16. Against seven measured activation energies of eliminations from silanes, halodisilanes and germanes in the gas, r²SCAN+rVV10 with zero-point terms was off by 0.18 eV on average (8%), and missed our mark on the changes between like reactions (0.28 eV off, or about 100% of their mean size). On those molecules ωB97M-V (7%) and CCSD(T) (5%) met our marks. The highest step of one atom's removal didn't predict the measured activation energies of eight whole etches of Si and SiO₂, and missed our mark. Three of those, all by halogens or their atoms, had a stage for which no path to a stable product was found, and the other five were off by 0.8 eV on average (about 80%). These checks, and any counts of repeated searches, are from calculations in our DFT code, another code. The quickest 26 of 28 steps that were searched afresh in both codes had the same sort of outcome, though in one a search found only a part of the path. Their r²SCAN+rVV10 barriers and other energies differed by a mean 0.018 eV (under 2%), and by at most 0.05 eV but for two reaction energies (0.13 and 0.28 eV), whose searches probably found different products. The other 2 weren't compared. RPBE has no dispersion term, so can put a state that dispersion binds, as it does a large adsorbed molecule, far too high. The methods' agreement is therefore also counted without it."], "members": [{"member": "(OH)", "note": "Its own record lists a doubt. Its path starts with one bond already parted, for which no saddle was located.", "r²SCAN+rVV10": -0.87, "HSE06-D3(BJ)": -0.8, "rev-vdW-DF2": -0.81, "RPBE": -0.48}, {"member": "F", "note": "Its own record lists a doubt.", "r²SCAN+rVV10": -0.99, "HSE06-D3(BJ)": -0.91, "rev-vdW-DF2": -0.93, "RPBE": -0.57}], "agreement": {"margin": 0.03, "all methods but RPBE": {"on_each_member's_sign": {"agree": 2, "disagree": 0}, "on_each_pair's_order": {"agree": 1, "disagree": 0}}, "all methods": {"on_each_member's_sign": {"agree": 2, "disagree": 0}, "on_each_pair's_order": {"agree": 1, "disagree": 0}}, "HSE06-D3(BJ) against r²SCAN+rVV10": {"on_each_member's_sign": {"agree": 2, "disagree": 0}, "on_each_pair's_order": {"agree": 1, "disagree": 0}, "mean_difference": 0.075, "mean_absolute_difference_as_percent_of_the_mean_size": 8.1, "mean_absolute_difference_in_changes_between_members_as_percent_of_their_mean_size": 8.3}, "rev-vdW-DF2 against r²SCAN+rVV10": {"on_each_member's_sign": {"agree": 2, "disagree": 0}, "on_each_pair's_order": {"agree": 1, "disagree": 0}, "mean_difference": 0.06, "mean_absolute_difference_as_percent_of_the_mean_size": 6.5, "mean_absolute_difference_in_changes_between_members_as_percent_of_their_mean_size": 0.0}, "RPBE against r²SCAN+rVV10": {"on_each_member's_sign": {"agree": 2, "disagree": 0}, "on_each_pair's_order": {"agree": 1, "disagree": 0}, "mean_difference": 0.405, "mean_absolute_difference_as_percent_of_the_mean_size": 43.5, "mean_absolute_difference_in_changes_between_members_as_percent_of_their_mean_size": 25.0}}}, {"quantity": "the reaction energy, in eV", "methods_and_checks": ["Plane-wave PAW DFT on slabs in VASP 6.6.1, with no zero-point terms. A learned potential proposed the structures, r²SCAN+rVV10 converged them, and any other method is a single point on those. Where 17 saddles from the same search were set against experiments, mostly for small molecules on silicon and metals, r²SCAN+rVV10's energy from the gas was off by 0.38 eV on average (70% of their mean size), and too low in 16. Against seven measured activation energies of eliminations from silanes, halodisilanes and germanes in the gas, r²SCAN+rVV10 with zero-point terms was off by 0.18 eV on average (8%), and missed our mark on the changes between like reactions (0.28 eV off, or about 100% of their mean size). On those molecules ωB97M-V (7%) and CCSD(T) (5%) met our marks. The highest step of one atom's removal didn't predict the measured activation energies of eight whole etches of Si and SiO₂, and missed our mark. Three of those, all by halogens or their atoms, had a stage for which no path to a stable product was found, and the other five were off by 0.8 eV on average (about 80%). These checks, and any counts of repeated searches, are from calculations in our DFT code, another code. The quickest 26 of 28 steps that were searched afresh in both codes had the same sort of outcome, though in one a search found only a part of the path. Their r²SCAN+rVV10 barriers and other energies differed by a mean 0.018 eV (under 2%), and by at most 0.05 eV but for two reaction energies (0.13 and 0.28 eV), whose searches probably found different products. The other 2 weren't compared. RPBE has no dispersion term, so can put a state that dispersion binds, as it does a large adsorbed molecule, far too high. The methods' agreement is therefore also counted without it."], "members": [{"member": "(OH)", "note": "Its own record lists a doubt. It's to the lowest product found. The path's own is -0.56 eV in r²SCAN+rVV10. ", "r²SCAN+rVV10": -0.85, "HSE06-D3(BJ)": -0.71, "rev-vdW-DF2": -0.73, "RPBE": -0.52}, {"member": "F", "note": "Its own record lists a doubt. It's to the lowest product found. The path's own is -0.76 eV in r²SCAN+rVV10.", "r²SCAN+rVV10": -0.85, "HSE06-D3(BJ)": -0.71, "rev-vdW-DF2": -0.74, "RPBE": -0.55}], "agreement": {"margin": 0.03, "all methods but RPBE": {"on_each_member's_sign": {"agree": 2, "disagree": 0}, "on_each_pair's_order": {"agree": 0, "disagree": 0, "too_close_to_tell": 1}}, "all methods": {"on_each_member's_sign": {"agree": 2, "disagree": 0}, "on_each_pair's_order": {"agree": 0, "disagree": 0, "too_close_to_tell": 1}}, "HSE06-D3(BJ) against r²SCAN+rVV10": {"on_each_member's_sign": {"agree": 2, "disagree": 0}, "on_each_pair's_order": {"agree": 0, "disagree": 0, "too_close_to_tell": 1}, "mean_difference": 0.14, "mean_absolute_difference_as_percent_of_the_mean_size": 16.5, "mean_absolute_difference_in_changes_between_members_as_percent_of_their_mean_size": null}, "rev-vdW-DF2 against r²SCAN+rVV10": {"on_each_member's_sign": {"agree": 2, "disagree": 0}, "on_each_pair's_order": {"agree": 0, "disagree": 0, "too_close_to_tell": 1}, "mean_difference": 0.115, "mean_absolute_difference_as_percent_of_the_mean_size": 13.5, "mean_absolute_difference_in_changes_between_members_as_percent_of_their_mean_size": null}, "RPBE against r²SCAN+rVV10": {"on_each_member's_sign": {"agree": 2, "disagree": 0}, "on_each_pair's_order": {"agree": 0, "disagree": 0, "too_close_to_tell": 1}, "mean_difference": 0.315, "mean_absolute_difference_as_percent_of_the_mean_size": 37.1, "mean_absolute_difference_in_changes_between_members_as_percent_of_their_mean_size": null}}}]}